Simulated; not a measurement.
{"formula": "LaNbO4", "space_group": "C2/c", "property": "point defect", "of": {"defect": "Mg on La's site"}, "method": {"name": "DD-RSH-CAM supercell at one k-point, with the atoms held where r²SCAN left them after a search in PBEsol, and corrected for its size", "program": "VASP 6.6.1, with our DFT code for the band gap and the permittivities, and pydefect 0.10.1 for the correction", "known_error": "Four deep acceptors' levels were 0.4 to 1.2 eV deeper than measured."}, "notes": ["Charges from +3 to −1 were calculated, in a supercell of 60 atoms whose images lie 10.3 Å apart. There, at one mean-value k-point, away from Γ, VASP relaxed 16 defect structures with PBEsol, and then, with r²SCAN, the best at each charge that the defect held. A relaxation stops, often at its first step in the second functional, once it is predicted to gain under 4 meV more in the first or 8 meV in the second, and that gain is counted. One that runs out of steps may have up to 50 meV left. The size correction (after Kumagai and Oba) uses a static permittivity of 14 to 41 by axis.", "The remaining notes are on the crystal's structure and ground state.", "In a wide-gap oxide of Ti, V, Nb, Ta, Mo or W, the gap in r²SCAN is typically 0 to 15% below the measured edge of absorption, by our tests."], "caution": "Some of these results are doubtful; see the notes after them.", "values": {"host_band_gap_eV": 6.59, "stable_charges": null, "transition_levels": [{"charges": "+3/+2", "above_valence_band_eV": 1.07, "below_conduction_band_eV": 5.51}, {"charges": "+2/-1", "above_valence_band_eV": null, "below_conduction_band_eV": null}]}, "structure": {"cell": {"a": 7.401, "b": 11.563, "c": 5.241, "beta": 131.53}, "sites": [["La", "4e", 0, 0.1287, 0.25], ["Nb", "4e", 0, 0.6069, 0.25], ["O", "8f", 0.1497, 0.2949, 0.6602], ["O", "8f", 0.2386, 0.4665, 0.179]], "relaxed_in": "r²SCAN", "starting_structure": "a measured one from the Crystallography Open Database"}, "ground_state": {"method": "r²SCAN", "program": "our DFT code", "energy_above_hull_meV_per_atom": 0, "magnetic_order": "none"}, "notes_on_the_results": {"notes": ["VASP then ran DD-RSH-CAM on five of the defect's structures and on the perfect cell, with the atoms held. Those are the states that were stable in r²SCAN or might become so, and the hybrid hasn't tested any other charge. The valence-band top is the perfect cell's highest level, moved by r²SCAN's step from its k-point to the true top, and the gap of 6.6 eV is DD-RSH-CAM's by our DFT code. DD-RSH-CAM's share of exact exchange falls from 100% at short range to 23% at long range, which is the inverse of the crystal's electronic permittivity, and is half way between at 0.3 Å. Where a band edge is made of d levels whose shell isn't full, DD-RSH-CAM's gap can be far too wide: by 1 to 3 eV in the monoxides from MnO to NiO (Liu et al., 2020, J. Phys.: Condens. Matter 32, 015502). In our tests it is 0.7 eV too wide in TiO₂, whose shell is empty, and in LiCoO₂, whose cobalt has no moment, it is 6.5 eV where HSE06 gives 4.2.", "The study in r²SCAN has these doubts. The closed shell at a charge of +1 came out unstable beside a stable open one, from whose structure it wasn't started. So a lower form or spin of it may have been missed, and its energy and levels aren't settled. The hybrid ran only on its structures, so a level beside a charge of +1 isn't settled here either.", "As the Fermi level rises through the gap, the defect's charge seems to go from +3 to +2, then −1. (+3/+2) lies 1.07 eV above the valence-band top and 5.51 eV below the conduction-band bottom. (+2/−1) isn't settled, and came out 2.20 eV above the valence-band top and 4.38 eV below the conduction-band bottom. It takes more than one electron at once (negative U), and there the charge +1 lies 0.70 eV higher and 0 lies 0.47 eV higher.", "Counting from the valence-band top, the study from r²SCAN's energies, in HSE06's gap of 5.4 eV, has (+3/+2) at 0.45 eV; (+2/−1) at 1.25 eV. That puts (+3/+2) 4.92 eV and (+2/−1) 4.12 eV below HSE06's conduction-band bottom. Not all of that study's levels are settled.", "At a charge of −1, it has 5 O at 2.09 to 2.67 Å, where La had 8 O at 2.47 to 2.54 Å (of which 3 O are now 2.76 to 3.07 Å away), and lies 0.5 Å off the site. At a charge of +2, with one unpaired electron and 94% of the atoms' spin on two O, it has 6 O at 2.04 to 2.62 Å, where La had 8 O at 2.47 to 2.54 Å (of which 2 O are now 2.80 to 3.06 Å away), and lies 0.6 Å off the site, and one O atom has moved 1.4 Å towards the defect's site. At a charge of +3, it has 6 O at 2.01 to 2.52 Å, where La had 8 O at 2.47 to 2.54 Å (of which 2 O are now 2.76 to 2.91 Å away), and lies 0.6 Å off the site, and one O atom has moved 1.8 Å off its site.", "At a charge of +2, DD-RSH-CAM leaves a force of 3.0 eV/Å, net of any in the perfect cell, on an atom, so that state might gain up to some tenths of an eV by relaxing.", "Places off the site weren't searched at a charge of −1, and so small an ion may lie lower at one. This Mg has no valence electron left to give once the defect's charge is −1, so at +3 the further holes are on the host's atoms, some of which may have formed a new bond. Only the nearest neighbours are listed, so longer bonds may be left out.", "In the study in r²SCAN, the last hole at a charge of +3 is bound hardly more deeply, if at all, than one that traps itself in the perfect crystal, which gains 0.47 eV with its self-interaction avoided. So it may belong or pass to the host, and that charge may not be stable."]}, "run_times": {"this_property": ["Our DFT code, r²SCAN DFPT permittivity and Born charges with their ground state (12 atoms, 60 k-points, further k-points of its own for the field's response): 8 s on 16 vCPUs (AMD EPYC).", "Our DFT code, RPA@r²SCAN dielectric matrix at one q-point with its ground state (12 atoms, 4 k-points, 700 empty bands, 150 eV screening cutoff): 11 s on 16 vCPUs (AMD EPYC).", "Our DFT code, DD-RSH-CAM single point (12 atoms, 32 k-points): 34 s on 16 vCPUs (AMD EPYC).", "Our DFT code, DD-RSH-CAM's screened stand-in single point with band energies (12 atoms, 32 k-points, bands at 6 k-points): 52 s on 16 vCPUs (AMD EPYC).", "Our DFT code, r²SCAN single point (12 atoms, 60 k-points): 9 s on 4 vCPUs (AMD EPYC).", "Our DFT code, HSE06 single point with band energies (12 atoms, 32 k-points, bands at 6 k-points): 83 s on 16 vCPUs (AMD EPYC).", "Our DFT code, r²SCAN single point with band energies (12 atoms, 128 k-points, bands at 4 k-points): 12 s on 4 vCPUs (AMD EPYC).", "Our DFT code, r²SCAN DFPT Γ-point phonons, permittivity and Born charges with their ground state (12 atoms, 60 k-points, further k-points of its own for the field's response): 13 s on 16 vCPUs (AMD EPYC).", "Our DFT code, r²SCAN DFPT Γ-point phonons with their ground state (12 atoms, 224 k-points): 48 s on 16 vCPUs (Intel Xeon).", "pydefect, finite-size charge corrections, 30 runs: 1 to 3 s each on 4 vCPUs, summing to 64 s.", "Its runs, timed or not, include those on the perfect crystal, and the semilocal search for the defect's structures."]}}